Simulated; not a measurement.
{"formula": "Ca4IrZn", "space_group": "C2/c", "property": "relaxed structure and formation energy", "method": {"name": "r²SCAN", "program": "our DFT code", "known_error": "On alloys and other crystals with few anions or none in our tests, it missed measured formation enthalpies by 0.05 eV per atom and volumes by 1.5% on average. Its competing phases and elements may have used any of our builds. Put on one zero, their energies agreed within 0.13 meV per atom in nine of ten, but about one magnetic run in fifty ended in another state."}, "notes": ["A learned potential took the relaxation's first steps, and DFT finished it. No distortion of lower symmetry was looked for, except any that an order of spins or orbitals brings, so the crystal may be unstable against one.", "The values with spin–orbit coupling rest on a further run, with no atom moved. All the others leave it out. In our tests on six compounds, our DFT code and VASP differed by 0.01 eV per atom on average in the coupling's effect on the formation energy.", "The hull is built from a list of measured and predicted phases of these elements, in the same method. Most of those were relaxed by a learned potential and then loosely by DFT, which in a few left the potential's cell as it was.", "In our tests the cohesive energies of 22 transition metals missed by 0.4 eV per atom on average, and a compound carries its elements' errors in proportion.", "The states at the Fermi level are averaged over about 0.1 eV.", "A label such as Ca1 counts that element's sites, in the structure's order.", "The formation energy is relative to fcc Ca, fcc Ir and hcp Zn.", "Our list of phases has no other structure of this formula, so none was compared."], "values": {"formation_energy_eV_per_atom": -0.283, "energy_above_hull_meV_per_atom": 24, "cohesive_energy_eV_per_atom": 3.1, "band_gap_eV": 0.0, "states_at_fermi_level_per_eV_per_atom": 0.55, "unenhanced_sommerfeld_coefficient_mJ_per_K2_per_mol_of_atoms": 1.29, "density_g_per_cm3": 4.0, "volume_Å3_per_atom": 28.89, "magnetic_order": "none", "formation_energy_with_spin_orbit_eV_per_atom": -0.269, "band_gap_with_spin_orbit_eV": 0.0, "states_at_fermi_level_with_spin_orbit_per_eV_per_atom": 0.56, "dimensions_of_bonding": 3, "is_polar": false, "nearest_neighbours_Å": {"Ca–Ir": 2.92, "Ca–Zn": 3.2}, "neighbours": {"Ca1": "2 Ir at 2.93 and 2.95 Å, 2 Zn at 3.20 and 3.23 Å and 8 Ca at 3.46 to 3.83 Å", "Ca2": "2 Ir at 2.92 and 2.94 Å, 2 Zn at 3.20 and 3.28 Å and 8 Ca at 3.46 to 3.81 Å", "Ir": "8 Ca at 2.92 to 2.95 Å and 2 Ir at 3.18 Å", "Zn": "8 Ca (4 at 3.20, 2 at 3.23 and 2 at 3.28 Å)"}, "lowest_mixture_of_other_formulas": [{"formula": "Ca5Ir", "space_group": "Pnma", "share_of_atoms": 0.5, "formation_energy_eV_per_atom": -0.237, "structure_is_from": "the Materials Project"}, {"formula": "Ca3IrZn2", "space_group": "Pnma", "share_of_atoms": 0.5, "formation_energy_eV_per_atom": -0.378, "structure_is_from": "Alexandria"}], "energy_above_that_mixture_meV_per_atom": 24}, "structure": {"cell": {"a": 9.219, "b": 13.574, "c": 6.361, "beta": 119.42}, "sites": [["Ca", "8f", 0.1146, 0.1693, 0.0819], ["Ca", "8f", 0.2133, 0.4354, 0.2986], ["Ir", "4e", 0, 0.0007, 0.25], ["Zn", "4e", 0, 0.6353, 0.25]], "relaxed_in": "r²SCAN", "before_relaxation": {"source": "a calculated one from the Alexandria database", "space_group": "C2/c", "cell": {"a": 9.259, "b": 13.643, "c": 6.357, "beta": 118.88}, "sites": [["Ca", "8f", 0.1142, 0.1694, 0.0802], ["Ca", "8f", 0.2141, 0.4347, 0.3023], ["Ir", "4e", 0, 0.0006, 0.25], ["Zn", "4e", 0, 0.6344, 0.25]]}}, "notes_on_the_results": {"notes": ["No lower state came from starting with parallel or opposed spins."]}, "run_times": {"relaxation_and_ground_state": ["The learned potential PET-MAD, first guess at the structure, which DFT may not use (12 atoms): 10 s on 4 vCPUs (AMD EPYC).", "Our DFT code, r²SCAN single point, 3 runs (12 atoms): from 16 s (96 k-points, light settings) to 42 s (36 k-points, spin-polarised) on 4 vCPUs (AMD EPYC), summing to 78 s.", "Our DFT code, r²SCAN single point, 9 runs: from 13 s (12 atoms, 96 k-points, spin-polarised, light settings) to 56 s (24 atoms, 64 k-points, spin-polarised, light settings) on 16 vCPUs (AMD EPYC), summing to 4.0 min.", "Our DFT code, r²SCAN relaxation (12 atoms, 120 k-points, 4 steps): 14 s on 16 vCPUs (AMD EPYC).", "Our DFT code, r²SCAN single point with band energies (12 atoms, 126 k-points, bands at 219 k-points): 25 s on 16 vCPUs (AMD EPYC).", "Our DFT code, r²SCAN single point with density of states (12 atoms, 75 k-points, 600-point k-mesh for the density of states): 19 s on 16 vCPUs (AMD EPYC).", "Our DFT code, r²SCAN+SOC single point with density of states (12 atoms, 75 k-points, 600-point k-mesh for the density of states): 66 s on 16 vCPUs (AMD EPYC).", "Together these used 1.7 vCPU-hours."]}}